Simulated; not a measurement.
{"formula": "FeNi2AuN", "space_group": "P4/mmm", "property": "electric field gradients and quadrupole couplings", "method": {"name": "r²SCAN", "program": "our DFT code", "known_error": "These runs use our DFT code's usual PAW data, as the ground state did."}, "notes": ["The gradients are for atoms at rest. Vzz is the tensor's principal value of largest size. A coupling is the size of eQVzz/h, for the isotope's tabulated quadrupole moment Q (Stone, IAEA, INDC(NDS)-0833, 2021).", "Spin–orbit coupling is left out, which can move the gradients at and beside Au. In our tests it moved some heavy elements' by next to nothing, and Bi's in Bi₂Se₃ by over half.", "The gradients are those of the magnetic state, whose order, uneven filling of the orbitals or slight distortion can give a site a gradient or an asymmetry that the structure's symmetry forbids. Where it makes a site's atoms differ, the largest is given. An NQR line leaves out the hyperfine field of that order, which would split it.", "The remaining notes are on the crystal's structure and ground state.", "r²SCAN can give a metal moments that are too large, or that the real one lacks, and can choose the wrong order."], "caution": "Some of these results are doubtful; see the notes after them.", "structure": {"cell": {"a": 3.832, "c": 3.855}, "sites": [["Fe", "1a", 0, 0, 0], ["Ni", "2e", 0, 0.5, 0.5], ["Au", "1c", 0.5, 0.5, 0], ["N", "1b", 0, 0, 0.5]], "relaxed_in": "r²SCAN", "starting_structure": "a calculated one from the Alexandria database"}, "values": {"sites": {"Fe": {"Vzz_1e21_V_per_m2": -4.14, "asymmetry": 0.0}, "Ni": {"Vzz_1e21_V_per_m2": 3.6, "asymmetry": 0.55, "isotope": "61Ni", "quadrupole_coupling_size_MHz": 14.1, "highest_NQR_line_MHz": 7.4}, "Au": {"Vzz_1e21_V_per_m2": -1.73, "asymmetry": 0.0, "Vzz_axis": "along c", "isotope": "197Au", "quadrupole_coupling_size_MHz": 22.9, "highest_NQR_line_MHz": 11.5}, "N": {"Vzz_1e21_V_per_m2": -0.74, "asymmetry": 0.0, "isotope": "14N", "quadrupole_coupling_size_MHz": 0.365, "highest_NQR_line_MHz": 0.274}}}, "ground_state": {"method": "r²SCAN", "program": "our DFT code", "energy_above_hull_meV_per_atom": 0, "magnetic_order": "antiferromagnetic"}, "notes_on_the_results": {"notes": ["By Löwdin's projections in our DFT code, Au's d orbitals hold 9.72 electrons, and dxy + dx²−y² − (dxz + dyz)/2 − dz² is −0.04, with z along the axis of Vzz. These counts move charge from anions to cations, so they compare only between sites with like neighbours, and to about 0.03 electron. A positive imbalance makes Vzz more positive, but uneven p orbitals, which aren't counted, often outweigh it.", "The gradient at Au is less sure than the known error says. Those of linear gold(I) were 11 to 38% too small, and those of square-planar gold(III) up to 1.9 mm/s off, most of all where the measured one is near zero.", "The gradient at Ni is less sure than the known error says. In our repeats of gradients over 0.3 × 10²¹ V/m² that passed our other checks, our DFT code's and VASP's sizes differed by over a quarter at 17 of 48 sites of Ni, against 4% of the sites of most other elements.", "At Fe, Ni and N, a coarser mesh of k-points may change the gradient by up to a quarter, or by 0.04 × 10²¹ V/m² where it is small."]}, "run_times": {"this_property": ["Our DFT code, r²SCAN single point with electric field gradients (10 atoms, 3,388 k-points, spin-polarised): 81 s on 16 vCPUs (Intel Xeon).", "Our DFT code, r²SCAN single point with electric field gradients on a coarser k-mesh as a check (10 atoms, 1,620 k-points, spin-polarised): 77 s on 4 vCPUs (Intel Xeon).", "Our DFT code, r²SCAN single point (10 atoms, 810 k-points, spin-polarised): 54 s on 4 vCPUs (AMD EPYC).", "Together these used 30 vCPU-minutes."]}}